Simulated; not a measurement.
{"what": "Modifying a surface, as before an etch: added I, on bare NiAl(110)", "coverage": "1 I atom in the cell, which is 1.1 per nm², or 1/8 for each (1×1) cell of the unreconstructed face", "series": "The coverage changes, through 1, 4, 8 and 12 in the cell.", "method": "Plane-wave PAW DFT in our DFT code, with a smooth cutoff centred on 570 eV, a Γ-centred 3×3 mesh, a dipole correction, and Gaussian smearing of 0.2 eV, extrapolated to zero. Slabs and gases were relaxed in r²SCAN+rVV10. RPBE and rev-vdW-DF2 are single points on the r²SCAN+rVV10 structures and lattice, and of those only rev-vdW-DF2 has dispersion. The cell keeps the untreated lattice, so a modified layer can be strained. Energies have no zero-point, thermal or spin–orbit terms, and none is a barrier. Each slab's energy had a search for lower electronic states, spin-polarised ones included. Each gas is the lowest of a few shapes, in each functional's own lowest spin, which needn't be the measured ground state.", "starting_surface": "Al₃₂Ni₃₂, over 92.4 Å². The slab was cut from the bulk crystal, with 4 atomic layers. The lowest 2 are held at the bulk's places.", "search": "Basin hopping with short anneals, on the learned potentials PET-MAD-XS and PET-MAD-S (1.6), which have no spin, tried 7,347 structures, with the added atoms on the surface, in its bonds and beneath it. The lowest structures with other added elements were also tried here, first on a learned potential. The surface's own atoms could move, but none was added or lost. A structure didn't count if a molecule had come off, if two like added atoms had bonded, if one lay among the held atoms, or if it stood over 6 Å above the starting top. DFT calculated 1 of them and relaxed 1, with PET-MAD-S choosing the optimiser's steps. DFT ranked them without spin, apart from the few that had a search for lower states. The lowest in this cell needn't be the real surface's form, nor one that it can reach.", "known_errors": "This kind's check against measurements passed for structures, and missed for energies and levels. In r²SCAN+rVV10, 25 bond lengths of adatoms on metals, Si and Ge were off by a mean 1.3% (0.03 Å), and the commonest site was right in all 30 layers, though for I on Ni(100) the lowest structure was a rebuilt one, and not the measured overlayer. It overbound H, O, Cl and I on metals by a mean 12% of the bond to the free atom (0.41 eV in 14 cases, against a mark of 8%), and by 28% in the four with a halogen. On those 14, rev-vdW-DF2 erred by 12% and RPBE by 5%. They take the lowest calculated coverage, which can be below the measured one. In r²SCAN+rVV10, eight changes of a work function, ionisation energy or electron affinity were off by a mean 38% (0.51 eV, against a mark of 25%), and 11 of 12 measured signs were right. The largest error was 87% (2.6 eV), for O on diamond, where the search found a rebuilt layer that the real surface needn't have. Against nine measured enthalpies of reactions among main-group gases, the bare electronic energies were off by a mean 2% (0.16 eV) in r²SCAN+rVV10, 8% in RPBE, 5% in rev-vdW-DF2 and 2% in HSE06. Against four of tungsten's fluorides, which also lack spin–orbit coupling, r²SCAN+rVV10 overbound by a mean 7% (0.9 eV). Removal energies haven't been checked against measurements, and aren't etch rates. They can jump by several eV between coverages, with how well the hole heals. Of about 1,600 whose remaining atoms another calculation also reached, a fifth were over 10% lower with the rest in its lowest known form. RPBE's removal energies can be far below the others'. In one test each on Si, TiN and HfO₂, relaxing the slabs in RPBE at its own volume raised them by 1, 5 and 19% (up to 0.65 eV), which closed under a fifth of that difference. A second search, twice as hard and from another seed, ended over 0.05 eV a cell above or below the first in 3 of 78 plain overlayers, and in 33 of 76 rebuilt layers. Those 33 differed by a median 3% of the mean reaction energy (0.04 eV), and four by over 10%. On the same structures and one k-point, VASP differed from our DFT code by a mean 0.7% in both 173 reaction energies (0.01 eV) and 100 removal energies (0.03 eV).", "lowest_structure_in_r²SCAN+rVV10": "The added atoms lie on the surface, and break none of its back bonds.", "reaction_energies_eV (negative is downhill)": [{"reaction": "1/2 I₂(g) → I(surface)", "mean_from_the_starting_surface": {"r²SCAN+rVV10": -1.81, "RPBE": -1.08, "rev-vdW-DF2": -1.57}, "methods_on_its_sign": "they agree"}, {"reaction": "I(g) → I(surface)", "mean_from_the_starting_surface": {"r²SCAN+rVV10": -2.86, "RPBE": -2.08, "rev-vdW-DF2": -2.69}, "methods_on_its_sign": "they agree"}, {"reaction": "HI(g) → I(surface) + 1/2 H₂(g)", "mean_from_the_starting_surface": {"r²SCAN+rVV10": -1.77, "RPBE": -1.05, "rev-vdW-DF2": -1.56}, "methods_on_its_sign": "they agree"}], "taking_off_an_atom": {"about": "The energy to take one atom of the surface into the gas, alone or with ligands from within 5 Å. PET-MAD-S ranked up to 12 unlike atoms that have enough within that reach, mostly with only their own and the nearest others, and DFT relaxed what the easiest of those left behind. That had no further search, so each value is an upper bound on its reaction's energy in this cell. A lone atom was taken from a modified site. Bonds and moves are net changes, since a like atom can drop into the hole. Only these products were tried.", "from_this_surface": [{"leaves_as": "Ni(g)", "its_unpaired_electrons_in_r²SCAN+rVV10": 2, "energy_eV": {"r²SCAN+rVV10": 5.59, "RPBE": 4.93, "rev-vdW-DF2": 5.63}, "methods_on_the_sign": "they agree", "bonds_cut": {"Al–Ni": 6, "Ni–I": 1}, "atoms_tried": 1, "largest_move_of_the_rest_Å": 0.18}], "from_the_starting_surface": [{"leaves_as": "Ni(g)", "its_unpaired_electrons_in_r²SCAN+rVV10": 2, "energy_eV": {"r²SCAN+rVV10": 5.87, "RPBE": 5.21, "rev-vdW-DF2": 5.91}, "methods_on_the_sign": "they agree", "bonds_cut": {"Al–Ni": 6}, "atoms_tried": 1, "largest_move_of_the_rest_Å": 0.11}]}, "the_modified_layer": {"about": "All in r²SCAN+rVV10, as means over each group. For the surface's own atoms, two numbers are the values before and after the modification. Bonds are judged by distance. A back bond joins two of the starting surface's atoms, other than H and terminal groups, and counts as broken once it's 25% longer or another atom has gone into it. ICOHP (more negative for a stronger covalent bond, and not a bond energy) and the bond order ICOBI come from our DFT code's own, still provisional projection, and compare only between bonds of the same elements. Bader's charges are left out where their basins are in doubt. Löwdin's depend on the projection, and show only trends.", "added_atoms": [{"atoms": "1 I, bonded to 2 Ni", "height_over_those_Å": 2.21, "Bader_charge_e": -0.45, "Löwdin_charge_e": 0.06, "I–Ni": {"length_Å": 2.639, "ICOHP_eV": -1.01, "ICOBI": 0.19}}], "lowest_and_highest_added_atom_over_the_starting_top_Å": [2.06, 2.06], "mean_distance_to_the_nearest_like_added_atom_Å": {"I": 9.9}, "the_surface's_atoms": [{"atoms": "2 Ni, bonded to 1 I of the added atoms", "rise_Å": 0.04, "Bader_charge_e": [-1.81, -1.52], "change_of_Löwdin_charge_e": 0.0, "back_bonds_an_atom": {"before": 6.0, "kept": 6.0}, "kept_back_bonds": {"to": "Al", "length_Å": [2.448, 2.484], "ICOHP_eV": [-1.56, -1.43], "ICOBI": [0.263, 0.233]}}], "broken_back_bonds_in_the_cell": 0}, "levels_eV": {"work_function_before_and_after": {"r²SCAN+rVV10": [4.87, 4.61], "RPBE": [4.62, 4.38], "rev-vdW-DF2": [4.89, 4.65]}, "its_change": {"r²SCAN+rVV10": -0.27, "RPBE": -0.24, "rev-vdW-DF2": -0.23}}, "other_structures": {"others_that_r²SCAN+rVV10_relaxed_to_within_0.01_to_0.2_eV_a_cell": 0}, "structure": {"about": "Relaxed in r²SCAN+rVV10, in Cartesian Å, and without its 32 deepest atoms.", "cell": [[11.43, 0.0, 0.0], [-5.715, 8.082, 0.0], [0.0, 0.0, 26.0]], "added": ["I 7.14 4.04 10.20"], "others": ["Al 1.43 2.02 8.14", "Al 1.43 6.07 8.14", "Al 4.26 6.07 8.11", "Al -1.40 6.07 8.11", "Al -1.40 2.01 8.11", "Al 4.26 2.01 8.11", "Al 7.14 1.94 8.09", "Al -4.29 6.14 8.09", "Ni -2.85 4.04 7.98", "Ni 5.70 4.04 7.98", "Ni 2.83 4.04 7.94", "Ni 0.02 4.04 7.94", "Ni 11.42 0.00 7.93", "Ni -0.01 8.08 7.93", "Ni 2.87 8.08 7.93", "Ni 2.87 0.00 7.93", "Al 4.28 4.04 6.05", "Al -1.43 4.04 6.05", "Al 7.14 4.04 6.04", "Ni 5.72 2.03 6.04", "Ni 8.57 2.03 6.04", "Ni -2.86 6.05 6.04", "Ni 5.72 6.05 6.04", "Al 1.43 4.04 6.03", "Al 1.43 8.08 6.03", "Al 1.43 0.00 6.03", "Al 4.29 0.00 6.02", "Al 10.00 0.00 6.02", "Ni 2.85 6.07 6.01", "Ni 2.85 2.02 6.01", "Ni 0.01 6.07 6.01", "Ni 0.01 2.02 6.01"]}, "run_times": ["r²SCAN+rVV10 relaxation of the starting surface in our DFT code, with other functionals' single points (64 atoms): 1,199 s on 16 vCPUs (AMD EPYC).", "r²SCAN+rVV10 relaxations of a gas in our DFT code, with other functionals' single points, 5 runs (1 to 2 atoms): 29 to 745 s each on 8 vCPUs (AMD EPYC).", "relaxations with the treatment undone, on the learned potential PET-MAD-S (1.6): 22 s on 32 vCPUs (AMD EPYC 9755).", "r²SCAN+rVV10 relaxations of the surfaces that products leave behind, in our DFT code, with other functionals' single points, 2 runs (63 to 64 atoms): 526 to 813 s each on 32 vCPUs (AMD EPYC, Intel Xeon).", "basin hopping on the learned potentials PET-MAD-XS and PET-MAD-S (1.6), 2 runs (65 atoms): 415 to 438 s each on 16 vCPUs (AMD EPYC, Intel Xeon).", "r²SCAN+rVV10 relaxations of a coverage's candidates in our DFT code, with other functionals' single points (65 atoms): 899 s on 32 vCPUs (Intel Xeon).", "relaxations with a learned potential, and not DFT (65 atoms): 1 s on one shared H100."]}